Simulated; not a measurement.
{"title": "Ir dissolved in Nb₂N", "series": ["Guests in Nb₂N, between the sites", "Guests in Nb₂N, on the N site", "Guests in Nb₂N, on the Nb site", "Ir in conducting nitrides, between the sites", "Ir in conducting nitrides, on a metal's site", "Ir in conducting nitrides, on a non-metal's site"], "method": "Plane-wave PAW DFT in our DFT code, in a neutral periodic cell of the ideal crystal, of fixed size, at 0 K, with no zero-point energy or spin–orbit coupling. The learned potential PET-OMat-S 1.0 proposed starting structures, and gives none of the values. r²SCAN relaxed them with quicker settings: a 2×2×2 k-mesh, a smearing of 0.2 eV, coarser grids, larger cores for a host's late metals, and plane waves that fade out around 390 eV. r²SCAN's energies are single points at those structures, on a 6×6×6 mesh (interpolated from a coarser one) with that cutoff at 570 eV and a search for lower electronic and magnetic states, and are extrapolated from a smearing of 0.1 eV to none. PBEsol, RPBE and optB86b-vdW gave single points on the coarse mesh, with spin only where r²SCAN has moments and with those structures stretched to each one's own lattice, and take r²SCAN's correction for the mesh.", "definitions": "A solution energy is that of putting one guest atom in the crystal, and is positive where that costs energy. The guest comes from face-centred cubic Ir. A removed host atom goes to a reservoir at either of two limits. Each is where the host meets that pure element (body-centred cubic Nb; N₂ gas) or, if that comes first, where the other element's vacancies cost nothing. Each method has its own limits, which are named as in r²SCAN. These are outer bounds, which ignore antisites, the host's other compounds and any that the guest would form. A relaxation volume is by how much the defect would swell the crystal at a fixed shape (which the bulk modulus also assumes), from the cell's pressure. The strain energy is roughly what that swelling would take off the solution energy, and hasn't been taken off. A route's highest saddle includes the making of any vacancy, and so is its activation energy in equilibrium, along its easiest direction. Routes and sites that aren't listed aren't compared, and may be lower.", "known_errors": "These solution energies haven't been checked against measurements. Interstitials' barriers in compounds haven't been checked against measurements. In compounds, activation energies were on average 51% off the measured ones, and 9 of 10 were too high. That misses our mark for the values. In tests, a final mesh 1.6 times as dense moved 9 solution energies by 0.03 eV on average (0.9% of their size, and 0.06 eV at most). Cells of twice the size moved 15 solution energies by 0.05 eV on average (1.4% of their size, and 0.19 eV at most). VASP in our DFT code's place moved 9 solution energies by 0.01 eV on average (0.3% of their size, and 0.03 eV at most).", "doubts": ["Some of these results are doubtful; see the notes after them."], "host": {"name": "Nb₂N", "structure": "ε-Fe₂N type, a hexagonal metal with half its octahedral holes filled", "space_group": "P-31m (162)", "r²SCAN lattice constants, Å": [5.304, 5.304, 4.977], "r²SCAN bulk modulus, GPa": 270, "supercell": "108 sites, at least 11.72 Å from their images", "formation energy, eV per atom": {"r²SCAN": -1.05, "PBEsol": -1.07, "RPBE": -0.81, "optB86b-vdW": -1.05}, "r²SCAN mean Bader charges, e": {"Nb": 0.89, "N": -1.78}, "r²SCAN chemical potentials, in eV from the pure elements'": {"Nb-rich": {"Nb": 0.0, "N": -3.15}, "N-rich": {"Nb": -1.58, "N": 0.0}}}, "sites": {"on the Nb site": {"solution energy, eV": {"against pure Nb": {"r²SCAN": 2.7, "PBEsol": 2.73, "RPBE": 2.54, "optB86b-vdW": 2.64}, "Nb-rich": {"r²SCAN": 2.7, "PBEsol": 2.73, "RPBE": 2.54, "optB86b-vdW": 2.64}, "N-rich": {"r²SCAN": 1.13, "PBEsol": 1.12, "RPBE": 1.32, "optB86b-vdW": 1.07}}, "agreement": "r²SCAN, PBEsol, RPBE and optB86b-vdW put its value against pure Nb from 2.54 to 2.73 eV, a spread of 7% of r²SCAN's value.", "in r²SCAN": {"guest's nearest atoms' distances, Å": {"N": [2.07, 2.19, 2.62]}, "guest's Bader charge, e": -0.75, "guest's Bader volume, Å³": 19.9, "guest's moment, μB": 0.0, "relaxation volume, Å³": -1.0, "those distances in the perfect crystal, Å": {"N": [2.16, 2.17, 2.17]}, "guest's distance from the site, Å": 0.29, "largest move of a host atom, Å": 0.19, "strain energy of the fixed cell, eV": 0.0, "atoms around the guest (x y z from it, Å)": "N -1.06 1.44 1.04; N 1.62 -0.06 -1.48; N -1.14 -1.74 -1.60; Nb 0.72 1.43 2.26; Nb 2.47 1.42 -0.19; Nb 0.72 -1.64 2.28; Nb 2.46 -1.59 -0.23; Nb -1.92 -0.12 2.23; Nb -0.18 2.93 -0.22; Nb -0.19 -3.10 -0.26; Nb -2.77 1.42 -0.23; Nb 0.72 1.40 -2.72; Nb -2.75 -1.62 -0.21; Nb 0.71 -1.64 -2.67; Nb -1.91 -0.14 -2.74"}}, "on the N site": {"solution energy, eV": {"against pure N": {"r²SCAN": 6.68, "PBEsol": 7.05, "RPBE": 5.89, "optB86b-vdW": 6.81}, "Nb-rich": {"r²SCAN": 3.52, "PBEsol": 3.84, "RPBE": 3.45, "optB86b-vdW": 3.66}, "N-rich": {"r²SCAN": 6.68, "PBEsol": 7.05, "RPBE": 5.89, "optB86b-vdW": 6.81}}, "agreement": "r²SCAN, PBEsol, RPBE and optB86b-vdW put its value against pure N from 5.89 to 7.05 eV, a spread of 17% of r²SCAN's value.", "in r²SCAN": {"guest's nearest atoms' distances, Å": {"Nb": [2.34, 2.34, 2.35, 2.88, 2.88, 2.88]}, "guest's Bader charge, e": -1.93, "guest's Bader volume, Å³": 22.1, "guest's moment, μB": 0.0, "relaxation volume, Å³": 16.9, "those distances in the perfect crystal, Å": {"Nb": [2.16, 2.16, 2.16, 2.16, 2.16, 2.16]}, "guest's distance from the site, Å": 1.06, "largest move of a host atom, Å": 0.59, "strain energy of the fixed cell, eV": 0.17, "atoms around the guest (x y z from it, Å)": "Nb -2.34 0.00 -0.07; Nb 1.17 2.03 -0.07; Nb 1.17 -2.03 -0.07; Nb -0.89 1.54 2.26; Nb -0.89 -1.54 2.26; Nb 1.78 0.00 2.26; Nb -0.88 1.53 -2.62; Nb -0.88 -1.53 -2.62; Nb 1.77 0.00 -2.62; N -2.73 -1.57 -1.44; N -2.73 1.57 -1.44; N 0.00 -3.15 -1.44; N 0.00 3.15 -1.44; N 2.73 -1.57 -1.44; N 2.73 1.57 -1.44", "each Wyckoff site's energy over the lowest, with the quicker settings, eV": [["1a", 0.0], ["2d", 0.14]]}}, "added, as an interstitial": {"solution energy, eV": {"r²SCAN": 5.86, "PBEsol": 6.08, "RPBE": 5.74, "optB86b-vdW": 5.81}, "agreement": "r²SCAN, PBEsol, RPBE and optB86b-vdW put it from 5.74 to 6.08 eV, a spread of 6% of r²SCAN's value.", "in r²SCAN": {"form": "The guest lies off the sites, 1.53 Å from the nearest. Empty or shared site: Nb (1.5 Å from the guest). An atom of Nb (2.3 Å from the guest) lies off the sites, 2.11 Å from an atom of N.", "guest's nearest atoms' distances, Å": {"Nb": [2.3, 2.4, 2.43, 2.5, 2.61, 2.84], "N": [2.38, 2.85, 2.96]}, "guest's Bader charge, e": -1.44, "guest's Bader volume, Å³": 19.0, "guest's moment, μB": 0.0, "relaxation volume, Å³": 19.4, "atoms around the guest (x y z from it, Å)": "Nb 0.31 1.76 -1.44; N -0.54 -0.39 -2.28; Nb 1.44 -0.65 1.81; Nb 0.45 -2.16 -1.02; Nb -1.43 1.21 1.65; Nb -2.34 -0.45 -1.07; Nb -1.41 -1.90 1.56; N -0.58 2.78 0.28; N -0.53 -0.41 2.88; N 2.19 -2.02 0.29; Nb 2.93 -0.35 -0.93; Nb 1.24 2.61 1.46; N 2.15 1.18 -2.29", "strain energy of the fixed cell, eV": 0.22}}}, "compared": {"Nb-rich": {"lowest of these sites": {"r²SCAN": "Nb site", "PBEsol": "Nb site", "RPBE": "Nb site", "optB86b-vdW": "Nb site"}, "each route's highest saddle over the guest on its lowest site, eV": {"as an interstitial": {"r²SCAN": 3.86, "PBEsol": 4.01, "RPBE": 3.9, "optB86b-vdW": 3.8}, "by Nb vacancies": {"r²SCAN": 5.32, "PBEsol": 5.62, "RPBE": 4.92, "optB86b-vdW": 5.46}}, "lowest of these routes": {"r²SCAN": "as an interstitial", "PBEsol": "as an interstitial", "RPBE": "as an interstitial", "optB86b-vdW": "as an interstitial"}}, "N-rich": {"lowest of these sites": {"r²SCAN": "Nb site", "PBEsol": "Nb site", "RPBE": "Nb site", "optB86b-vdW": "Nb site"}, "each route's highest saddle over the guest on its lowest site, eV": {"as an interstitial": {"r²SCAN": 5.44, "PBEsol": 5.61, "RPBE": 5.12, "optB86b-vdW": 5.37}, "by Nb vacancies": {"r²SCAN": 3.74, "PBEsol": 4.01, "RPBE": 3.71, "optB86b-vdW": 3.88}}, "lowest of these routes": {"r²SCAN": "by Nb vacancies", "PBEsol": "by Nb vacancies", "RPBE": "by Nb vacancies", "optB86b-vdW": "by Nb vacancies"}}}, "notes_on_the_results": {"doubts": ["With the quicker settings r²SCAN also found a structure 1.54 eV under the lowest interstitial, in which the defect has come apart or disordered the host. It isn't counted.", "The route as an interstitial has doubts, which its own record lists."]}, "run_times": ["r²SCAN relaxation of the perfect supercell, in our DFT code (108 atoms): 61 s on 16 vCPUs (AMD EPYC).", "r²SCAN single points at the full cutoff, on the fine mesh with a search for lower electronic states, and on the coarse mesh, in our DFT code, 7 runs (108 to 109 atoms): 33 to 60 s each on one H100.", "single points in PBEsol, RPBE, optB86b-vdW, in our DFT code, 4 runs (108 to 109 atoms): 11 to 26 s each on one H100.", "relaxations of a reference crystal or molecule in each functional, in our DFT code, 8 runs (1 to 9 atoms): 7 to 118 s each on 8 vCPUs (AMD EPYC).", "a search for single sites' forms with the learned potential PET-OMat-S 1.0, which only proposes structures, 2 runs (108 atoms): 67 to 170 s each on 4 vCPUs (AMD EPYC).", "r²SCAN relaxations of one site, in our DFT code, 2 runs (108 atoms): 344 to 1,307 s each on 8 vCPUs (Intel Xeon 6975P-C, Intel Xeon Platinum 8488C).", "a search for forms and paths with the learned potential PET-OMat-S 1.0, which only proposes structures (109 atoms): 2,017 s on 8 vCPUs (AMD EPYC).", "a stretch of the search for the lowest path, which is many r²SCAN relaxations and elastic bands, in our DFT code (109 atoms): 355 s on one H100."]}